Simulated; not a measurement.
{"formula": "Pt4AgB", "space_group": "C2/c", "property": "plasma frequency and Fermi velocity", "method": {"name": "r²SCAN", "program": "The DFT code and BoltzTraP2 26.3.1", "known_error": "In our tests on 28 metals, its plasma frequencies missed the measured ones by 13% in the median and were mostly too high, most of all in the magnets Fe and FeSn, at 1.7 and 2.6 times the measured."}, "notes": ["BoltzTraP2 interpolated the bands from 2659 irreducible k-points. The sums over the Fermi surface are at 300 K, without spin–orbit coupling. The plasma frequency is Drude's, unscreened. All electrons are taken to have one mean free path λ, which isn't calculated. Correlations that make electrons heavier are left out."], "structure": {"cell": {"a": 12.866, "b": 4.984, "c": 5.709, "beta": 107.41}, "sites": [["Pt", "8f", 0.0945, 0.0719, 0.9397], ["Pt", "8f", 0.197, 0.4008, 0.6421], ["Ag", "4e", 0, 0.4226, 0.25], ["B", "4c", 0.25, 0.25, 0]], "relaxed_in": "r²SCAN", "starting_structure": "a calculated one from the Alexandria database"}, "values": {"plasma_frequency_eV": 4.44, "rms_fermi_velocity_1e5_m_per_s": 5.55, "resistivity_times_mean_free_path_1e-16_ohm_m2": 14.6, "lowest_plasma_frequency_eV": 3.96, "highest_plasma_frequency_eV": 4.78, "resistivity_times_mean_free_path_along_best_axis_1e-16_ohm_m2": 13.1, "resistivity_times_mean_free_path_along_worst_axis_1e-16_ohm_m2": 18.2}, "ground_state": {"method": "r²SCAN", "program": "dft", "energy_above_hull_meV_per_atom": 73, "magnetic_order": "none"}, "notes_on_the_results": {"notes": ["The plasma frequency is 4.78 eV along b, 4.53 at 15° from the normal to the bc plane and 3.96 at 15° from c, with a root mean square of 4.44. On their own k-mesh, these sums have 0.36 states per eV and atom at the Fermi level.", "The resistivity times λ is 13.1 × 10⁻¹⁶ Ω m² along b, 13.5 at 20° from the normal to the bc plane and 18.2 at 20° from c, with a harmonic mean of 14.6."]}, "run_times": {"this_property": ["r²SCAN single point with band energies, 9 runs (12 atoms, 240 k-points): from 8 s (bands at 119 k-points) to 33 s (bands at 886 k-points) on 16 vCPUs, summing to 2.8 min.", "BoltzTraP2, band interpolation and Boltzmann transport, 4 runs (12 atoms, 6 bands): from 4 s (119 irreducible k-points) to 31 s (2,659 irreducible k-points) on 4 vCPUs (Intel Xeon), summing to 49 s.", "Together these used 48 vCPU-minutes."]}}